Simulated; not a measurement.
{"formula": "Ba2CaV2Si4O14", "space_group": "P1", "property": "relaxed structure and formation energy", "method": {"name": "r²SCAN+U (U = 1 eV on V)", "program": "dft", "known_error": "On oxides and halides with a U in our tests, it missed measured formation enthalpies by 0.03 eV per atom and volumes by 1% on average. Its competing phases and elements may have used any of our builds. Put on one zero, their energies agreed within 0.13 meV per atom in nine of ten, but about one magnetic run in fifty ended in another state."}, "notes": ["A learned potential took the relaxation's first steps, and DFT finished it. No distortion of lower symmetry was looked for, except any that an order of spins or orbitals brings, so the crystal may be unstable against one.", "The hull is built from a list of measured and predicted phases of these elements, in the same method. Most of those were relaxed by a learned potential and then loosely by DFT, which in a few left the potential's cell as it was.", "The energies of the metals with a U, and of O₂, F₂ and Cl₂, each have a shift that is fitted to measured formation enthalpies.", "A label such as Ba1 counts that element's sites, in the structure's order.", "In our tests on oxides, the gap in r²SCAN with a U missed measured ones by 0.5 eV on average, and was about as often too wide as too narrow.", "r²SCAN+U can choose the wrong magnetic order, or give one to a crystal that really has none."], "caution": "Some of these results are doubtful; see the notes after them.", "values": {"formation_energy_eV_per_atom": -3.054, "energy_above_hull_meV_per_atom": 96, "band_gap_eV": 1.87, "gap_is_direct": false, "least_direct_gap_eV": 1.92, "density_g_per_cm3": 3.95, "volume_Å3_per_atom": 13.75, "magnetic_order": "ferrimagnetic", "kind_of_order_is_decided_in_this_method": true, "net_moment_μB_per_formula_unit": 0.0, "dimensions_of_bonding": 3, "is_polar": true, "nearest_neighbours_Å": {"Si–O": 1.58, "V–O": 1.84, "Ca–O": 2.35, "Ba–O": 2.53}, "neighbours": {"Ba1": "10 O at 2.54 to 3.34 Å", "Ba2": "9 O at 2.53 to 3.41 Å and 1 Si at 3.35 Å [1 more O at 3.67 Å]", "Ca": "7 O (6 at 2.35 to 2.61 and 1 at 3.00 Å) [1 more O at 3.31 Å]", "V1 and V2": "5 O at 1.84 to 2.16 Å [more O from 2.90 Å]", "Si1, Si2, Si3 and Si4": "4 O at 1.58 to 1.66 Å [SiO₄ tetrahedron, angles 101 to 120°]", "O1": "1 Si at 1.62 Å, 1 V at 1.94 Å (Si–O–V 126°) and 2 Ba at 2.82 and 3.41 Å", "O2 and O3": "2 V (1 at 1.84 and 1 at 2.09 to 2.11 Å) (92 to 93° apart), 1 Ca at 2.38 to 2.46 Å and 1 Ba at 2.82 to 3.07 Å", "O4, O7 and O11": "1 Si at 1.62 Å, 1 V at 1.94 to 2.01 Å (Si–O–V 112 to 123°) and 2 Ba at 2.70 to 3.03 Å", "O5": "1 Si at 1.59 Å, 1 Ca at 2.38 Å and 2 Ba at 2.79 and 2.92 Å", "O6 and O13": "1 Si at 1.61 to 1.63 Å, 1 V at 2.13 to 2.16 Å, 1 Ca at 2.35 to 2.36 Å and 1 Ba at 3.08 to 3.20 Å", "O8": "2 Si at 1.64 and 1.66 Å (139° apart) and 2 Ba at 2.94 and 3.34 Å", "O9": "2 Si at 1.61 and 1.62 Å (166° apart)", "O10": "2 Si at 1.63 and 1.66 Å (159° apart), 1 Ba at 2.98 Å and 1 Ca at 3.00 Å", "O12": "2 Si at 1.65 Å (141° apart) and 1 Ca at 2.61 Å", "O14": "1 Si at 1.58 Å and 2 Ba at 2.53 and 2.54 Å"}, "shortest_distances_of_other_pairs_Å": {"V–V": 2.86, "V–Si": 3.02, "Ca–Si": 3.04, "Si–Si": 3.08, "Ca–V": 3.12, "Ba–V": 3.36, "Ba–Ca": 3.56, "Ba–Ba": 3.99}, "lowest_mixture_of_other_formulas": [{"formula": "Ba2Si3O8", "space_group": "P2_1/c", "share_of_atoms": 0.565, "formation_energy_eV_per_atom": -3.292, "structure_is_from": "the Materials Project"}, {"formula": "Ca3V2Si3O12", "space_group": "I4_1/acd", "share_of_atoms": 0.29, "formation_energy_eV_per_atom": -3.187, "structure_is_from": "the Materials Project"}, {"formula": "V2O3", "space_group": "C2/c", "share_of_atoms": 0.145, "formation_energy_eV_per_atom": -2.517, "structure_is_from": "the Materials Project"}], "energy_above_that_mixture_meV_per_atom": 96}, "structure": {"cell": {"a": 5.82, "b": 7.223, "c": 8.025, "alpha": 89.93, "beta": 105.9, "gamma": 102.42}, "sites": [["Ba", "1a", 0, 0, 0], ["Ba", "1a", 0.3619, 0.4824, 0.8616], ["Ca", "1a", 0.1858, 0.2658, 0.4064], ["V", "1a", 0.0326, 0.6358, 0.2603], ["V", "1a", 0.2806, 0.8626, 0.5765], ["Si", "1a", 0.5536, 0.7885, 0.2105], ["Si", "1a", 0.6406, 0.2251, 0.2372], ["Si", "1a", 0.7091, 0.2696, 0.6352], ["Si", "1a", 0.7448, 0.7219, 0.6166], ["O", "1a", 0.0336, 0.8132, 0.7016], ["O", "1a", 0.148, 0.9242, 0.3529], ["O", "1a", 0.1647, 0.578, 0.4841], ["O", "1a", 0.2676, 0.6873, 0.1257], ["O", "1a", 0.3864, 0.2895, 0.1834], ["O", "1a", 0.4413, 0.1592, 0.6498], ["O", "1a", 0.5912, 0.8057, 0.7275], ["O", "1a", 0.5966, 0.0074, 0.1516], ["O", "1a", 0.6426, 0.7794, 0.4187], ["O", "1a", 0.6728, 0.4912, 0.6211], ["O", "1a", 0.7202, 0.6886, 0.1242], ["O", "1a", 0.7478, 0.2077, 0.4485], ["O", "1a", 0.8724, 0.3451, 0.1809], ["O", "1a", 0.9452, 0.2565, 0.7848]], "relaxed_in": "r²SCAN+U (U = 1 eV on V)", "before_relaxation": {"source": "a calculated one from the Alexandria database", "space_group": "P1", "cell": {"a": 5.918, "b": 7.319, "c": 8.151, "alpha": 90.06, "beta": 105.99, "gamma": 102.46}, "sites": [["Ba", "1a", 0, 0, 0], ["Ba", "1a", 0.3627, 0.4839, 0.8612], ["Ca", "1a", 0.1928, 0.2674, 0.4052], ["V", "1a", 0.0358, 0.6352, 0.2584], ["V", "1a", 0.2865, 0.8657, 0.581], ["Si", "1a", 0.5613, 0.7867, 0.2124], ["Si", "1a", 0.6457, 0.2232, 0.2414], ["Si", "1a", 0.7121, 0.2716, 0.6379], ["Si", "1a", 0.7501, 0.7216, 0.6178], ["O", "1a", 0.0369, 0.8121, 0.7053], ["O", "1a", 0.1525, 0.9218, 0.3545], ["O", "1a", 0.1729, 0.5815, 0.4839], ["O", "1a", 0.2764, 0.6877, 0.1268], ["O", "1a", 0.3908, 0.2839, 0.1838], ["O", "1a", 0.4437, 0.1627, 0.6499], ["O", "1a", 0.5978, 0.8081, 0.7265], ["O", "1a", 0.6085, 0.0061, 0.1583], ["O", "1a", 0.6538, 0.7728, 0.4187], ["O", "1a", 0.6766, 0.4923, 0.6267], ["O", "1a", 0.7227, 0.6881, 0.1211], ["O", "1a", 0.7512, 0.2104, 0.4524], ["O", "1a", 0.8765, 0.3428, 0.1857], ["O", "1a", 0.9454, 0.2579, 0.7879]]}}, "notes_on_the_results": {"notes": ["Through its 10 O, Ba1 shares faces with 1 Ca and 1 V, edges with 3 Ba and 5 Si, and corners with 2 Ba, 4 V and 1 Si. Through its 9 O, Ba2 shares faces with 1 Ca and 1 V, edges with 3 Ba and 3 Si, and corners with 1 Ca, 4 V and 3 Si. Through its 7 O, Ca shares faces with 2 Ba, edges with 2 V and 2 Si, and corners with 1 Ba, 2 V and 3 Si. Through its 5 O, each V shares a face with 1 Ba, edges with 1 Ca and 1 V, and corners with 4 Ba, 1 Ca and 3 Si. Through its 4 O, each Si shares edges with 1 to 3 Ba and 0 to 1 Ca, and corners with 0 to 2 Ba, 0 to 1 Ca, 1 to 2 V and 2 Si (Si–O–Si 139 to 166°).", "The formation energy is relative to bcc Ba, fcc Ca, V's fitted energy, diamond Si and O₂'s fitted energy.", "No other structure of this formula was found to lie lower.", "Its opposed V moments are equal, as in an antiferromagnet, and it counts as ferrimagnetic only because no symmetry relates their sites.", "Occupations of the d shells' natural orbitals, out of 1 for each spin, with U = 1 eV on V: V1, majority 0.99, 0.98, 0.25, 0.22, 0.18 and minority 0.21, 0.17, 0.16, 0.09, 0.06; V2, majority 0.99, 0.98, 0.25, 0.21, 0.17 and minority 0.21, 0.17, 0.15, 0.09, 0.06.", "The electrons with a U may settle in several states, and this is the lowest that a search found in this cell.", "The band gap runs from the top of the valence bands at the zone-boundary point k = (−0.5, 0.5, 0.5) in the spin of the positive moments to the bottom of the conduction bands at the zone-boundary point k = (0, 0.5, −0.5) in the other. The least direct gap within one spin lies at the zone-boundary point k = (0, 0.5, 0). Here k is in the reciprocal axes of the conventional cell."]}, "run_times": {"relaxation_and_ground_state": ["The learned potential PET-OMat, first guess at the structure, which DFT may not use (23 atoms): 24 s on 4 vCPUs (AMD EPYC).", "r²SCAN+U single point, 28 runs (spin-polarised): from 15 s (23 atoms, 36 k-points, light settings) to 2.0 min (46 atoms, 72 k-points) on 16 vCPUs (AMD EPYC), summing to 12 min.", "r²SCAN+U single point, 3 runs (23 atoms, light settings): from 29 s (18 k-points, spin-polarised) to 31 s (36 k-points) on 4 vCPUs (AMD EPYC), summing to 89 s.", "r²SCAN+U search for the lowest filling of the orbitals, 2 runs (23 atoms, 12 k-points, spin-polarised, light settings): 33 s to 1.9 min each on 4 vCPUs (AMD EPYC).", "r²SCAN+U relaxation, 3 runs (spin-polarised, 6 steps): from 35 s (23 atoms, 36 k-points) to 82 s (46 atoms, 18 k-points) on 16 vCPUs (AMD EPYC), summing to 2.6 min.", "r²SCAN+U single point with band energies, 2 runs (23 atoms, 144 k-points, spin-polarised): 76 s (bands at 67 k-points) and 98 s (bands at 147 k-points) on 16 vCPUs (AMD EPYC).", "Together these used 5.0 vCPU-hours."]}}